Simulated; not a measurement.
{"formula": "VFe6Co", "space_group": "P4/mmm", "property": "Bader charges", "method": {"name": "r²SCAN, with Bader's analysis of the density", "program": "our DFT code", "known_error": "In our tests on over 100 crystals, our DFT code's and VASP's mean charges of an element differed by 0.01 e in the median, and by about 0.3 e at most, in perchlorates, where our DFT code's match a calculation with all the electrons."}, "notes": ["Sites are numbered by element in the order of the structure's list, and are given only where an element's atoms differ by 0.05 e or more.", "A Bader charge is not an oxidation state: in a salt it's usually smaller, and in an alloy it also counts how the atoms share the space.", "Our own script averages the atoms' charges, and gives any maximum of the density on a bond between two like atoms of a non-metal or metalloid to those atoms.", "Electrons between the atoms, as in an electride, count as an atom's unless the density has a maximum there.", "The remaining notes are on the crystal's structure and ground state.", "r²SCAN puts the magnetic metals Cr, Fe and Co too low in energy beside many of their compounds, so one that has been made can seem unstable, most of all where that element is among its competing phases.", "r²SCAN can give a metal moments that are too large, or that the real one lacks, and can choose the wrong order."], "values": {"mean_charges_e": {"V": 0.87, "Fe": -0.11, "Co": -0.23}, "charges_of_unlike_sites_e": {"Fe1": -0.07, "Fe2": -0.16, "Fe3": -0.1}, "mean_basin_volumes_Å3": {"V": 10.2, "Fe": 12.0, "Co": 12.0}}, "structure": {"cell": {"a": 4.038, "c": 5.769}, "sites": [["V", "1a", 0, 0, 0], ["Fe", "1b", 0, 0, 0.5], ["Fe", "1c", 0.5, 0.5, 0], ["Fe", "4i", 0, 0.5, 0.2551], ["Co", "1d", 0.5, 0.5, 0.5]], "relaxed_in": "r²SCAN", "starting_structure": "a calculated one from the Open Quantum Materials Database"}, "ground_state": {"method": "r²SCAN", "program": "our DFT code", "energy_above_hull_meV_per_atom": 14, "magnetic_order": "ferrimagnetic"}, "run_times": {"this_property": ["Our DFT code, r²SCAN single point with Bader charges (8 atoms, 864 k-points, spin-polarised): 83 s on 4 vCPUs (AMD EPYC)."]}}